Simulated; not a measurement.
{"formula": "NiMnIO6", "space_group": "C2/c", "property": "magnetic ordering temperature, exchange couplings and magnons", "method": {"name": "r²SCAN+U (U = 2.4 eV on Ni and 1.7 eV on Mn) fit to collinear orders' energies, with a classical Monte Carlo", "program": "The DFT code and UppASD 6.0.2", "known_error": "On oxides and fluorides with a U it was mostly too low, and came within a quarter of the measured ordering temperature for 7 of 9 in our first test but only 1 of 11 in a second, where it gave 0.1 to 2 times the measured one, and it was far too high for a ferromagnetic iodide."}, "notes": ["These values belong to the calculated collinear order, which may well not be the real one, and another order would have others.", "The couplings are from the energies of collinear orders, with the relaxed crystal held. 23 runs were made, in cells of up to 72 atoms. The k-meshes have 54 to 108 points.", "The Curie–Weiss temperature is much rougher than an ordering temperature, and can have the wrong sign where couplings compete.", "A coupling's neighbours are the number of such pairs that an atom of its first site has, on average.", "With a U the couplings and magnons may still be too strong. Classical spins order too low, which can hide that in the temperature.", "The values leave out spin–orbit coupling.", "The remaining notes are on the crystal's structure and ground state.", "In our tests on oxides, the gap in r²SCAN with a U missed measured ones by 0.5 eV on average, and was about as often too wide as too narrow.", "r²SCAN+U can choose the wrong magnetic order, or give one to a crystal that really has none.", "With a U, an order of the d orbitals can distort a crystal far more than it really does."], "caution": "The crystal's structure or ground state is in some doubt; see the notes after the results.", "structure": {"cell": {"a": 5.006, "b": 8.742, "c": 8.825, "beta": 92.15}, "sites": [["Ni", "4e", 0, 0.3451, 0.25], ["Mn", "4a", 0, 0, 0], ["I", "4e", 0, 0.6785, 0.25], ["O", "8f", 0.1605, 0.4808, 0.8705], ["O", "8f", 0.1624, 0.1645, 0.872], ["O", "8f", 0.1985, 0.1807, 0.3655]], "relaxed_in": "r²SCAN+U (U = 2.4 eV on Ni and 1.7 eV on Mn)", "starting_structure": "a calculated one from the Alexandria database"}, "values": {"curie_temperature_K": 130, "mean_field_temperature_K": 202, "curie_weiss_temperature_K": 190, "model_keeps_the_order": true, "magnon_bandwidth_meV": 72, "spin_wave_stiffness_meV_Å2": 73, "exchange_stiffness_pJ_per_m": 1.8, "mean_spins_with_what_they_induce_μB": {"Ni": 2.0, "Mn": 4.0}, "chief_couplings": [{"pair": "Ni–Mn", "distance_Å": 3.54, "neighbours": 2, "J_meV": 9.0}, {"pair": "Ni–Mn", "distance_Å": 3.66, "neighbours": 2, "J_meV": 14.9}, {"pair": "Ni–Mn", "distance_Å": 3.74, "neighbours": 2, "J_meV": -2.7}, {"pair": "Ni–Mn", "distance_Å": 6.13, "neighbours": 2, "J_meV": 0.8}, {"pair": "Ni–Mn", "distance_Å": 6.18, "neighbours": 2, "J_meV": 1.6}, {"pair": "Mn–Mn", "distance_Å": 4.41, "neighbours": 2, "J_meV": -0.5}, {"pair": "Mn–Mn", "distance_Å": 5.01, "neighbours": 2, "J_meV": -0.9}, {"pair": "Mn–Mn", "distance_Å": 5.04, "neighbours": 2, "J_meV": -1.2}, {"pair": "Mn–Mn", "distance_Å": 5.04, "neighbours": 2, "J_meV": 0.7}, {"pair": "Mn–Mn", "distance_Å": 6.55, "neighbours": 2, "J_meV": 1.5}, {"pair": "Mn–Mn", "distance_Å": 6.63, "neighbours": 4, "J_meV": 4.4}, {"pair": "Ni–Ni", "distance_Å": 5.01, "neighbours": 2, "J_meV": -1.6}, {"pair": "Ni–Ni", "distance_Å": 5.04, "neighbours": 4, "J_meV": -0.9}, {"pair": "Ni–Ni", "distance_Å": 5.18, "neighbours": 2, "J_meV": -1.0}, {"pair": "Ni–Ni", "distance_Å": 5.42, "neighbours": 2, "J_meV": -1.1}]}, "ground_state": {"method": "r²SCAN+U", "program": "dft", "energy_above_hull_meV_per_atom": 79, "magnetic_order": "ferromagnetic", "kind_of_order_is_decided_in_this_method": false}, "notes_on_the_results": {"notes": ["They are fitted to E = −Σ J e·e over pairs of unit vectors, so a positive J favours parallel spins. There are 16 couplings, out to 6.6 Å, which take in those of longer bonds. Of the couplings, 1 is too small to tell from none, and taken as none. The fit has no separate term for one bond within that reach, at 6.31 Å, so its coupling is either missing or taken in by others. The fit misses the energies by 0.34 meV per spin, where those energies span 53 meV per spin. In this method it is a metal, whose couplings can reach much further than these cells show, so the fit is rougher than an insulator's.", "All of one atom's couplings add up to: Ni +36.5, Mn +64.0 meV.", "In the model this order is stable against every small turn, so no spiral, canting or other order lies lower.", "The magnons are from linear spin-wave theory without anisotropy. Their stiffness is the geometric mean of three principal values that run from 26 to 160 meV Å². The higher magnons would be broadened by the electrons' spin flips.", "With the same couplings, quantum spins that all had one S would have mean-field and Curie–Weiss temperatures (S + 1)/S times as large as these classical ones. But the model's moments differ in size, and if the real spins do too, no such factor holds.", "The remaining notes are on the crystal's structure and ground state.", "The crystal's relaxation began in space group P-31c with 18 atoms in the primitive cell, and didn't keep that symmetry.", "The magnetic order is undecided, since the lowest states are too close to rank with confidence.", "The gap depends on the order: in r²SCAN+U and on the same k-points, another state, with opposed spins and no net moment, has a gap of 0.57 eV."]}, "run_times": {"this_property": ["r²SCAN+U single point, 23 runs (spin-polarised): from 43 s (36 atoms, 108 k-points) to 3.3 min (72 atoms, 60 k-points) on 16 vCPUs (Intel Xeon), summing to 42 min.", "UppASD, classical Heisenberg Monte Carlo temperature scan with the model's ground state and spin waves (8 spins and 88 couplings per cell, supercells of some thousands of spins): 20 s on 16 vCPUs (Intel Xeon).", "Together these used 11 vCPU-hours."]}}